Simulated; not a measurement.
{"formula": "Ti5TaNb2", "space_group": "Cm", "property": "optical response and colour of a metal", "method": {"name": "r²SCAN", "program": "dft", "known_error": "In our tests on 21 metals, its reflectance near 633 nm missed the measured one by 4 percentage points in the median, but by 19 to 28 in copper, TiN and AuAl₂, and in an earlier test by 38 in VN."}, "notes": ["The spectrum is that of independent particles, without local fields or spin–orbit coupling. The free electrons' damping isn't calculated, but taken as 0.1 eV. The transitions between bands are smeared by 0.1 eV, and their lifetimes, which would smooth peaks and dips, are left out.", "A reflectance is a flat surface's at normal incidence, and the colour is that of its mirror reflection in daylight. They and ε are means over polarisations. The film is free-standing and has that mean ε, and the sunlight is AM1.5G. The sphere is far smaller than the wavelength, and a value for a range is a mean over photon energy.", "The lowest plasmon is taken as the first energy at which ε₁ rises through zero with an ε₂ under 2, or under 5 if that zero is sharp. The strongest peak of energy loss can lie far higher. Over 8 eV ε₁ often grazes zero, so the plasmon can be many eV wide, and another zero could have counted. Its energy hasn't been tested against measurement."], "structure": {"cell": {"a": 8.789, "b": 6.719, "c": 6.426, "beta": 132.47}, "sites": [["Ti", "2a", 0, 0, 0], ["Ti", "4b", 0.2018, 0.2518, 0.9052], ["Ti", "4b", 0.2447, 0.2526, 0.4882], ["Ta", "2a", 0.4516, 0, 0.4028], ["Nb", "2a", 0.4889, 0, 0.9849], ["Nb", "2a", 0.9596, 0, 0.4133]], "relaxed_in": "r²SCAN", "starting_structure": "a calculated one from the Alexandria database"}, "values": {"unscreened_plasma_energy_of_free_electrons_eV": 4.18, "least_unscreened_plasma_energy_over_polarisations_eV": 4.06, "polarisation_of_plasmon_and_onset": "none, as they are those of the mean ε", "lowest_plasmon_eV": 10.21, "interband_onset_eV": null, "reflectance_percent": {"450 nm": 54, "550 nm": 53, "633 nm": 54, "650 nm": 55}, "permittivity_at_633_nm": {"ε1": -1.0, "ε2": 19}, "interband_ε2": {"0.5 eV": 107, "0.75 eV": 70, "1 eV": 50, "1.25 eV": 32, "1.5 eV": 23, "2 eV": 19, "3 eV": 19, "5 eV": 9.4}, "plasmonic_quality_−ε1/ε2_at_633_nm": 0.05, "colour_CIELAB": {"L*": 78, "a*": 0, "b*": -1, "C*": 1}, "sunlight_absorbed_by_an_opaque_piece_percent": 37, "daylight_through_a_10_nm_film_percent": 22, "width_of_hyperbolic_range_eV": 0.0, "absorption_of_a_small_sphere_in_water_um2_per_um3": {"400 to 700 nm": 13, "700 to 1350 nm": 4.7}, "mean_interband_ε2_from_800_to_2500_nm": 52}, "ground_state": {"method": "r²SCAN", "program": "dft", "energy_above_hull_meV_per_atom": 92, "magnetic_order": "none"}, "notes_on_the_results": {"notes": ["The free electrons' plasma energy is 4.18 eV (4.3 at 9° from c, 4.2 nearly perpendicular to the bc plane and 4.1 along b). The mean ε₁ first rises through zero at 2.04 eV, but with an ε₂ of 20 that is too damped to count as a plasmon. The lowest zero that is sharp, or has little loss, is the plasmon at 10.21 eV.", "The mean ε₂ of the transitions between bands is already over 1 at 0.3 eV, the lowest energy that is looked at, so no onset is given. A clear window, in which it stays under 1 just above the plasmon, is looked for only where the plasmon lies under 5 eV.", "At 633 nm, by axis, ε is −2.6 + 19i at 11° from a, −1.6 + 21i at 31° from c and 1.2 + 19i along b. Depending on the polarisation, the reflectance runs from 52 to 56%, a contrast of 4 points.", "The absorption of a small sphere of it in water has no strong, clear peak between 0.5 and 5 eV, but rises to 45 μm² per μm³ by 5 eV. The sphere's plasmon needs ε₁ near −3.5 and a small ε₂.", "From 1.88 eV to 3.04 eV, ε₁ is negative for one polarisation and positive for another. But to count as hyperbolic it has to be larger in size than ε₂ in both, and no such range is 0.05 eV wide. Within that stretch it comes nearest at 2.00 eV, where ε is −1.8 + 19i at 12° from a and 1.6 + 19i along b."]}, "run_times": {"this_property": ["r²SCAN single point with independent-particle optics (8 atoms, 448 k-points, 135 bands, k·p interpolation between the k-points): 3.2 min on 4 vCPUs (AMD EPYC)."]}}